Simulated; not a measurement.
{"formula": "CaGa2SnO6", "space_group": "R-3", "property": "Seebeck coefficient against doping and temperature", "of": {"carriers": "holes"}, "method": {"name": "Boltzmann equation at a constant relaxation time, on r²SCAN's bands with spin–orbit coupling", "program": "The DFT code and BoltzTraP2 26.3.1", "known_error": "In our only tests with gaps over 1 eV in r²SCAN, on three oxides and TiCoSb, whose gaps reach 2.2 eV, it fell short of all 14 measured coefficients, typically by a third."}, "notes": ["BoltzTraP2 interpolated the bands from 318 k-points that symmetry leaves distinct, and misses further points near the edges by about 2 meV.", "Each mass is that of one parabolic band with as many holes and the same conductivity or Seebeck coefficient.", "The values without an axis are for grains of all orientations side by side.", "While one sign of carrier conducts, the coefficient depends on how the relaxation time changes with energy, and not on its length. The second set of values has scattering in proportion to the density of states, which in doped crystals missed measurements by more, nearly always falling short, and sometimes had the wrong sign.", "Doping only moves the Fermi level in the static crystal's bands, which is crude at 10²¹ per cm³. Phonon drag and polarons are left out, and whether the crystal can be so doped or so heated isn't calculated.", "The remaining notes are on the crystal's structure and ground state.", "The gap in r²SCAN is typically 20 to 30% too narrow, by our tests."], "caution": "Some of these results are doubtful; see the notes after them.", "values": {"net_doping_per_cm3": [1e+18, 1e+19, 1e+20, 1e+21], "seebeck_coefficient_microvolt_per_K": {"300 K": [831, 633, 435, 240], "600 K": [894, 696, 498, 300], "900 K": [929, 730, 532, 334]}, "seebeck_coefficient_with_scattering_by_density_of_states_microvolt_per_K": {"300 K": [781, 583, 386, 199], "600 K": [874, 675, 477, 281], "900 K": [919, 721, 523, 325]}, "seebeck_coefficient_by_axis_microvolt_per_K": {"a": {"300 K": [831, 632, 434, 239], "600 K": [890, 692, 493, 295], "900 K": [922, 724, 525, 327]}, "c": {"300 K": [843, 645, 447, 254], "600 K": [944, 746, 548, 352], "900 K": [988, 790, 592, 394]}}, "conductivity_over_relaxation_time_1e18_per_ohm_m_s": {"300 K": [0.0069, 0.069, 0.69, 6.5], "600 K": [0.0046, 0.046, 0.46, 4.4], "900 K": [0.0036, 0.036, 0.36, 3.5]}, "conductivity_over_relaxation_time_by_axis_1e18_per_ohm_m_s": {"a": {"300 K": [0.0098, 0.098, 0.97, 9.2], "600 K": [0.0064, 0.064, 0.64, 6.2], "900 K": [0.0049, 0.049, 0.49, 4.8]}, "c": {"300 K": [0.0012, 0.012, 0.12, 1.2], "600 K": [0.001, 0.01, 0.1, 1.0], "900 K": [0.0011, 0.011, 0.11, 1.1]}}, "fermi_level_below_the_valence_band_top_eV": {"300 K": [-0.2, -0.14, -0.08, -0.01], "600 K": [-0.45, -0.33, -0.21, -0.08], "900 K": [-0.71, -0.53, -0.35, -0.17]}, "conductivity_mass_in_electron_masses": {"300 K": [4.1, 4.1, 4.1, 4.3], "600 K": [6.1, 6.1, 6.2, 6.3], "900 K": [7.8, 7.8, 7.9, 8.0]}, "seebeck_mass_in_electron_masses": {"300 K": [14, 14, 14, 13], "600 K": [11, 11, 11, 11], "900 K": [9.7, 9.7, 9.7, 9.6]}, "highest_power_factor_over_relaxation_time_1e10_W_per_m_K2_s": {"300 K": 37, "600 K": 40, "900 K": 39}, "doping_at_that_power_factor_per_cm3": {"300 K": 1e+21, "600 K": 1e+21, "900 K": 1e+21}, "seebeck_coefficient_at_that_power_factor_microvolt_per_K": {"300 K": 240, "600 K": 300, "900 K": 334}, "gap_of_these_bands_eV": 3.95}, "structure": {"cell": {"a": 5.201, "c": 16.561}, "sites": [["Ca", "3a", 0, 0, 0], ["Ga", "6c", 0, 0, 0.1823], ["Sn", "3b", 0, 0, 0.5], ["O", "18f", 0.0028, 0.3192, 0.8967]], "relaxed_in": "r²SCAN", "starting_structure": "a calculated one from the Open Quantum Materials Database"}, "ground_state": {"method": "r²SCAN", "program": "dft", "energy_above_hull_meV_per_atom": 53, "magnetic_order": "none"}, "notes_on_the_results": {"notes": ["The bands have a gap of 3.95 eV, against a gap of 3.95 eV without spin–orbit coupling.", "Within 0.3 eV of their top, the valence bands have maxima at a point near k = (0.21, 0.23, 0.1) (6 valleys), at a point near k = (0.65, −0.33, 0.2) (2 valleys, 0.04 eV lower), at a point near k = (0.29, 0.4, 0.31) (2 valleys, 0.13 eV lower) and at the zone-boundary point k = (0, 0, 1.5) (one valley, 0.15 eV lower). Here k is in the reciprocal axes of the conventional cell. Valleys with a barrier of under 15 meV between them count as one.", "The highest power factor is sought among the dopings of 10¹⁷ to 10²¹ per cm³ that give the coefficient the carriers' own sign, and leave the Fermi level within 0.5 eV of the gap. At 300, 600 and 900 K it is still rising at one of those limits."]}, "run_times": {"this_property": ["r²SCAN+SOC single point with band energies, 3 runs (10 atoms, 81 k-points): from 6 s (bands at 28 k-points) to 73 s (bands at 274 k-points) on 16 vCPUs, summing to 94 s.", "BoltzTraP2, band interpolation and Boltzmann transport (10 atoms, 10 bands, 318 irreducible k-points): 9 s on 4 vCPUs (AMD EPYC).", "BoltzTraP2, band interpolation and search for valleys (10 atoms, 10 bands, 318 irreducible k-points): 5 s on 4 vCPUs (AMD EPYC).", "Together these used 26 vCPU-minutes."]}}